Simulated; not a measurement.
{"formula": "Au3Zn2", "space_group": "Fdd2", "property": "relaxed structure and formation energy", "method": {"name": "r²SCAN", "program": "our DFT code", "known_error": "On alloys and other crystals with few anions or none in our tests, it missed measured formation enthalpies by 0.05 eV per atom and volumes by 1.5% on average. Its competing phases and elements may have used any of our builds. Put on one zero, their energies agreed within 0.13 meV per atom in nine of ten, but about one magnetic run in fifty ended in another state."}, "notes": ["A learned potential took the relaxation's first steps, and DFT finished it. No distortion of lower symmetry was looked for, except any that an order of spins or orbitals brings, so the crystal may be unstable against one.", "The values with spin–orbit coupling rest on a further run, with no atom moved. All the others leave it out. In our tests on six compounds, our DFT code and VASP differed by 0.01 eV per atom on average in the coupling's effect on the formation energy.", "The hull is built from a list of measured and predicted phases of these elements, in the same method. Most of those were relaxed by a learned potential and then loosely by DFT, which in a few left the potential's cell as it was.", "In our tests the cohesive energies of 22 transition metals missed by 0.4 eV per atom on average, and a compound carries its elements' errors in proportion.", "The states at the Fermi level are averaged over about 0.1 eV.", "A label such as Au1 counts that element's sites, in the structure's order.", "The formation energy is relative to fcc Au and hcp Zn.", "Our list of phases has no other structure of this formula, so none was compared."], "values": {"formation_energy_eV_per_atom": -0.195, "energy_above_hull_meV_per_atom": 5, "cohesive_energy_eV_per_atom": 2.84, "band_gap_eV": 0.0, "states_at_fermi_level_per_eV_per_atom": 0.22, "unenhanced_sommerfeld_coefficient_mJ_per_K2_per_mol_of_atoms": 0.51, "density_g_per_cm3": 14.85, "volume_Å3_per_atom": 16.14, "magnetic_order": "none", "formation_energy_with_spin_orbit_eV_per_atom": -0.205, "band_gap_with_spin_orbit_eV": 0.0, "states_at_fermi_level_with_spin_orbit_per_eV_per_atom": 0.22, "dimensions_of_bonding": 3, "is_polar": true, "nearest_neighbours_Å": {"Au–Zn": 2.67}, "neighbours": {"Au1": "6 Zn (2 at 2.68, 2 at 2.70 and 2 at 2.94 Å) and 6 Au (2 at 2.89, 2 at 2.98 and 2 at 2.99 Å) [distorted anticuboctahedron]", "Au2": "6 Zn at 2.67 to 3.05 Å and 6 Au at 2.76 to 2.99 Å", "Zn": "9 Au at 2.67 to 3.05 Å and 2 Zn at 2.92 Å"}, "lowest_mixture_of_other_formulas": [{"formula": "Au5Zn3", "space_group": "Ibam", "share_of_atoms": 0.8, "formation_energy_eV_per_atom": -0.192, "structure_is_from": "the Materials Project"}, {"formula": "AuZn", "space_group": "P2_13", "share_of_atoms": 0.2, "formation_energy_eV_per_atom": -0.232, "structure_is_by_analogy": true}], "energy_above_that_mixture_meV_per_atom": 5}, "structure": {"cell": {"a": 9.549, "b": 13.266, "c": 5.095}, "sites": [["Au", "8a", 0, 0, 0], ["Au", "16b", 0.0491, 0.104, 0.4896], ["Zn", "16b", 0.0307, 0.201, 0.9484]], "relaxed_in": "r²SCAN", "before_relaxation": {"source": "a calculated one from the Alexandria database", "space_group": "Fdd2", "cell": {"a": 9.592, "b": 13.409, "c": 5.209}, "sites": [["Au", "8a", 0, 0, 0], ["Au", "16b", 0.0508, 0.103, 0.488], ["Zn", "16b", 0.0305, 0.2011, 0.9427]]}}, "notes_on_the_results": {"notes": ["The AuZn in the mixture lies 10 meV per atom below a measured form, which is in space group Pm-3m (COD 1510322).", "The relaxed crystal is itself among the listed phases, one from Alexandria.", "No lower state came from starting with parallel spins."]}, "run_times": {"relaxation_and_ground_state": ["The learned potential PET-MAD, first guess at the structure, which DFT may not use (10 atoms): 28 s on 4 vCPUs (AMD EPYC).", "Our DFT code, r²SCAN single point, 5 runs (10 atoms): from 14 s (75 k-points, spin-polarised) to 36 s (648 k-points) on 4 vCPUs (AMD EPYC), summing to 1.9 min.", "Our DFT code, r²SCAN relaxation, 2 runs (10 atoms): 13 s (240 k-points, 6 steps) and 19 s (648 k-points, 5 steps) on 16 vCPUs (AMD EPYC).", "Our DFT code, r²SCAN single point with band energies (10 atoms, 256 k-points, bands at 258 k-points): 17 s on 16 vCPUs (AMD EPYC).", "Our DFT code, r²SCAN single point with density of states (10 atoms, 162 k-points, 1,296-point k-mesh for the density of states): 16 s on 16 vCPUs (AMD EPYC).", "Our DFT code, r²SCAN+SOC single point with density of states (10 atoms, 162 k-points, 1,296-point k-mesh for the density of states): 55 s on 16 vCPUs (AMD EPYC).", "Together these used 42 vCPU-minutes."]}}